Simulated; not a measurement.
{"formula": "Rb2HoTmSe4", "space_group": "P2/m", "property": "effective masses", "method": {"name": "r²SCAN+rVV10 without spin–orbit coupling or phonons, as the bare bands' conductivity masses, averaged over each edge's carriers at 300 K", "program": "Our DFT code and BoltzTraP2 26.3.1", "known_error": "We have no test with 4f electrons in the core, and in our tests against HSE06 with spin–orbit coupling, r²SCAN's mean masses were 8% off for the electrons of 12 semiconductors and 13% off for the holes of nine, which were mostly too light."}, "notes": ["A carrier's mass is the harmonic mean over directions.", "The distance to the next band is the least at one k-point, among the states within 0.1 eV of the edge.", "Real 4f levels, which are left out, can lie within the gap, and then take the place of a band edge.", "Coordinates of k are in the reciprocal axes of the conventional cell.", "The remaining notes are on the crystal's structure and ground state.", "Ho and Tm are calculated as trivalent, with their 4f electrons held in the core, so those moments and levels are left out. Their PAW files are pslibrary's, regenerated with an added f projector that was set by agreement with VASP.", "Tm's empty 4f level may really lie below the conduction band, and narrow the gap.", "The gap in r²SCAN+rVV10 is usually too narrow, unless a real 4f level lies inside it."], "values": {"electron_mass_mₑ": 0.51, "electron_masses_by_direction_mₑ": {"along b": 0.45, "at 3° from a": 0.46, "at 3° from the normal to the ab plane": 0.67}, "electron_density_of_states_mass_mₑ": 1.2, "effective_density_of_conduction_states_at_300_K_per_cm3": 3.3e+19, "conduction_bottom_at": "zone-boundary point k = (0.5, 0.5, −0.5)", "distance_to_the_next_conduction_band_eV": 0.0, "hole_mass_mₑ": 0.7, "hole_masses_by_direction_mₑ": {"along a": 0.5, "along b": 0.5, "normal to the ab plane": 3.5}, "hole_density_of_states_mass_mₑ": 1.4, "effective_density_of_valence_states_at_300_K_per_cm3": 4.2e+19, "valence_top_at": "Γ", "distance_to_the_next_valence_band_eV": 0.0}, "structure": {"cell": {"a": 7.19, "b": 4.152, "c": 8.244, "beta": 106.91}, "sites": [["Rb", "1a", 0, 0, 0], ["Rb", "1e", 0.5, 0.5, 0], ["Ho", "1f", 0, 0.5, 0.5], ["Tm", "1g", 0.5, 0, 0.5], ["Se", "2m", 0.2339, 0, 0.696], ["Se", "2n", 0.2701, 0.5, 0.3048]], "relaxed_in": "r²SCAN+rVV10", "starting_structure": "a calculated one from the Alexandria database"}, "ground_state": {"method": "r²SCAN+rVV10", "program": "our DFT code", "energy_above_hull_meV_per_atom": 0, "magnetic_order_without_4f_moments": "none"}, "notes_on_the_results": {"notes": ["The conduction band comes within 0.02 eV of its bottom at Γ too.", "Two bands meet at the valence top, to within 5 meV."]}, "run_times": {"this_property": ["Our DFT code, r²SCAN+rVV10 single point with band energies (8 atoms, 36 k-points, bands at 64 k-points): 25 s on 4 vCPUs (Intel Xeon).", "Our DFT code, r²SCAN+rVV10 single point with band energies, 5 runs (8 atoms, 36 k-points): from 9 s (bands at 139 k-points) to 16 s (bands at 320 k-points) on 16 vCPUs (Intel Xeon), summing to 65 s.", "BoltzTraP2, band interpolation and Boltzmann transport (8 atoms, 5 bands, 707 irreducible k-points): 25 s on 4 vCPUs (Intel Xeon).", "Together these used 21 vCPU-minutes."]}}